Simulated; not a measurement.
{"material": "amorphous Bi₄₀Ta₁₂Te₄₈ oxide", "nominal_atomic_percent": {"Bi": 13.99, "O": 65.03, "Ta": 4.2, "Te": 16.78}, "how_its_cells_were_made": "The learned potential PET-MAD-S 1.6 cooled 6 melts of about 99 atoms (starting temperature 3500 to 4400 K) at 76 to 98 K/ps, with its pressure corrected to DFT's, to 45% of their starting temperature, and then to 300 K in a few ps. VASP, in r²SCAN+rVV10 without spin, then relaxed each glass's atoms and volume at 0 K. Springs kept the hot anions from pairing. So fast a quench leaves more disorder than a real glass has, and the composition may really crystallise or unmix.", "cell": "Number 2 of 6. One cell's values scatter about the glass's.", "atoms_in_the_cell": {"Bi": 14, "O": 65, "Ta": 4, "Te": 17}, "structure": {"method": "A learned potential's quench, last relaxed in r²SCAN+rVV10 by our DFT code.", "cubic_cell_side_angstrom": 11.876, "positions_angstrom": {"Bi": [[6.04, 10.12, 0.2], [2.36, 0.37, 4.57], [9.8, 3.08, 10.41], [0.94, 5.22, 0.97], [9.4, 9.35, 7.9], [9.97, 11.82, 5.24], [3.71, 2.04, 7.44], [6.8, 7.17, 8.49], [4.14, 3.7, 1.62], [4.82, 10.28, 6.48], [2.99, 5.12, 4.68], [0.13, 7.56, 4.46], [6.19, 6.9, 4.24], [0.41, 4.45, 8.16]], "O": [[5.15, 8.04, 9.95], [8.87, 10.22, 9.71], [3.97, 7.61, 3.99], [5.07, 6.91, 7.32], [9.15, 11.32, 7.18], [4.55, 2.62, 11.11], [9.09, 9.61, 0.47], [1.99, 3.18, 5.16], [11.24, 10.77, 10.96], [2.86, 10.12, 4.81], [6.65, 11.61, 6.22], [11.45, 2.9, 9.21], [1.81, 8.92, 2.62], [11.49, 8.37, 0.56], [1.1, 11.78, 2.04], [7.59, 0.19, 11.41], [10.05, 5.49, 8.02], [7.26, 9.02, 7.7], [2.04, 7.02, 0.86], [2.78, 5.47, 6.98], [0.97, 5.69, 4.77], [8.48, 10.52, 4.21], [5.06, 0.14, 0.09], [1.23, 11.87, 6.47], [6.56, 2.45, 1.23], [6.6, 7.38, 0.17], [0.72, 7.14, 8.12], [3.31, 6.03, 9.64], [7.15, 2.64, 10.1], [10.3, 7.11, 5.7], [7.78, 6.42, 6.59], [7.84, 7.3, 2.82], [1.78, 10.98, 10.42], [2.42, 4.67, 2.57], [3.7, 11.37, 2.71], [2.6, 4.39, 11.79], [7.12, 4.78, 4.2], [11.79, 1.44, 4.45], [1.4, 8.21, 10.48], [11.28, 3.54, 6.25], [7.08, 10.59, 1.93], [10.72, 3.06, 0.46], [4.38, 9.21, 1.4], [10.08, 0.3, 1.15], [9.23, 6.92, 0.72], [5.76, 1.62, 8.17], [3.17, 0.79, 9.08], [9.97, 0.97, 10.32], [5.25, 10.97, 8.47], [5.63, 6.06, 2.3], [2.88, 1.96, 1.86], [0.11, 5.65, 10.4], [4.94, 3.91, 8.69], [4.05, 0.4, 5.97], [5.26, 5.23, 11.14], [5.67, 9.69, 4.1], [11.7, 10.31, 8.34], [0.7, 1.23, 11.61], [2.35, 3.38, 9.08], [5.81, 3.43, 6.27], [4.72, 3.21, 3.82], [11.11, 6.85, 2.71], [8.1, 1.92, 7.43], [11.16, 10.16, 5.55], [2.82, 10.07, 7.97]], "Ta": [[9.33, 11.16, 11.3], [3.66, 4.07, 10.18], [3.59, 9.26, 3.19], [6.23, 1.66, 11.55]], "Te": [[3.57, 10.88, 9.54], [6.8, 11.16, 3.67], [4.71, 6.99, 11.46], [9.94, 8.3, 1.79], [11.5, 1.49, 1.33], [6.44, 3.08, 4.54], [2.77, 0.21, 1.18], [0.92, 10.06, 6.83], [3.23, 6.96, 7.97], [0.16, 3.3, 4.57], [0.27, 0.2, 9.94], [7.33, 0.19, 7.92], [7.41, 6.1, 1.38], [9.4, 5.54, 6.26], [1.48, 8.78, 0.54], [11.73, 7.4, 9.74], [6.76, 3.29, 8.24]]}}, "density": {"method": "The volume that VASP's r²SCAN+rVV10 gave after the learned potential's quench.", "known_error": "It was 4% from the measured density (root mean square) in 45 oxide glasses and dense films.", "g_per_cm3": 6.8}, "thermal_conductivity": {"method": "Calculated by the harmonic theory of Allen and Feldman, in r²SCAN+rVV10 without spin, by our plane-wave PAW DFT code. That relaxed the cell's atoms again at its volume, to 0.003 eV/Å, and found its force constants by perturbation theory, at 500 eV and Γ. They were interpolated to 4×4×4 wavevectors, with the long-ranged forces of the Born charges. A mode's diffusivity sums its couplings to the others by the heat flux, and we gave that sum's delta function a Gaussian's standard deviation of 0.86 meV, which is four spacings of the lower half of the modes. The modes have Bose–Einstein statistics, and the structure is frozen at every temperature. Anharmonicity, the long free paths of sound waves, any electrons' heat and a film's interfaces are left out.", "known_error": "It usually reads low, and it failed its check on films. For about 55 bulk oxide glasses at room temperature, it gave a median 0.8 of the measured value, and 0.65 to 1.1 for eight in ten. About a quarter of those were measured as diffusivities, which we multiplied by our own heat capacities. For 19 oxide and nitride films the median was 0.8 too, but that range was 0.5 to 1.6, and it predicted the changes between one laboratory's films no better than assuming none. In–Zn and In–Ga–Zn oxides read 0.45 to 0.75, and no oxide of Hf or Zr could be checked. Other temperatures are nearly unchecked, and the cold values can be much lower still, as Si₃N₄'s was at 100 K.", "at_300_k_w_per_m_k": 0.438, "along_x_y_and_z_at_300_k_w_per_m_k": [0.475, 0.376, 0.464], "by_temperature_w_per_m_k": {"100 K": 0.253, "150 K": 0.323, "200 K": 0.374, "250 K": 0.411, "300 K": 0.438, "400 K": 0.473, "500 K": 0.492, "600 K": 0.504}}, "dielectric_response": {"method": "Perturbation theory in r²SCAN+rVV10 by our DFT code, on a shifted 2×2×2 mesh, with the ions' part from the harmonic modes at Γ. One soft mode can dominate that part in a cell.", "known_error": "These weren't themselves checked against measurements. In 356 oxide cells both constants were a median 2% above those of a method in VASP, whose static constant erred by about 25% against measured oxides. That one was 1.6 to 1.8 times too high for five of nine films with much La or Zr, and only 0.4 to 0.6 of the four highest measured constants, those of Nb₂O₅, SrTa₂O₆, LaLuO₃ and a bismuth borate.", "electronic_dielectric_constant": 4.56, "static_dielectric_constant": 23.1, "mean_born_charges_e": {"Bi": 4.11, "O": -2.32, "Ta": 6.27, "Te": 4.01}}, "run_times": ["r²SCAN+rVV10 relaxation, perturbation theory with a field and Allen–Feldman sums in our DFT code (100 atoms): 851 s on 16 vCPUs (AMD EPYC)."]}